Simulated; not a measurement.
{"formula": "Y2Ni4GeSi3", "space_group": "P-4m2", "property": "Bader charges", "method": {"name": "r²SCAN, with Bader's analysis of the density", "program": "our DFT code", "known_error": "In our tests on over 100 crystals, our DFT code's and VASP's mean charges of an element differed by 0.01 e in the median, and by about 0.3 e at most, in perchlorates, where our DFT code's match a calculation with all the electrons."}, "notes": ["Sites are numbered by element in the order of the structure's list, and are given only where an element's atoms differ by 0.05 e or more.", "A Bader charge is not an oxidation state: in a salt it's usually smaller, and in an alloy it also counts how the atoms share the space.", "Our own script averages the atoms' charges, and gives any maximum of the density on a bond between two like atoms of a non-metal or metalloid to those atoms.", "Electrons between the atoms, as in an electride, count as an atom's unless the density has a maximum there."], "structure": {"cell": {"a": 3.967, "c": 9.491}, "sites": [["Y", "2g", 0, 0.5, 0.2477], ["Ni", "1a", 0, 0, 0], ["Ni", "1b", 0.5, 0.5, 0], ["Ni", "2g", 0, 0.5, 0.63], ["Ge", "1c", 0.5, 0.5, 0.5], ["Si", "1d", 0, 0, 0.5], ["Si", "2g", 0, 0.5, 0.8732]], "relaxed_in": "r²SCAN", "starting_structure": "a calculated one from the Alexandria database"}, "values": {"mean_charges_e": {"Y": 1.74, "Ni": -0.73, "Ge": -0.18, "Si": -0.12}, "charges_of_unlike_sites_e": {"Ni1": -0.6, "Ni2": -0.6, "Ni3": -0.86, "Si1": 0.02, "Si2": -0.19}, "mean_basin_volumes_Å3": {"Y": 14.3, "Ni": 14.6, "Ge": 15.9, "Si": 15.5}}, "ground_state": {"method": "r²SCAN", "program": "our DFT code", "energy_above_hull_meV_per_atom": 17, "magnetic_order": "none"}, "run_times": {"this_property": ["Our DFT code, r²SCAN single point with Bader charges (10 atoms, 588 k-points): 51 s on 4 vCPUs (AMD EPYC)."]}}